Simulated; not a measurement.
{"formula": "ZnGa2SiAs4", "space_group": "I-42m", "property": "surface energy and band edges", "of": {"face": "(1 0 1)", "termination": "half a plane of Zn, with As at 0.68 Å beneath it as cut"}, "method": {"name": "r²SCAN on a slab, with HSE06 for the band edges that are marked so", "program": "dft", "known_error": "In our tests on ten faces, ionisation energies were on average 0.4 eV off in HSE06 and 0.8 in r²SCAN, and up to 1.1 and 1.7 too low (MgO), and seven faces' affinities 0.3 and 0.4 eV off on average, and up to 0.9 and 1.2; the surface energy is untested."}, "notes": ["The band edges are the crystal's own, and leave out the face's states in the gap.", "The cut leaves half of one plane on each side, and a face that ends in a whole plane can have very different values.", "The cut breaks 5.7 Ga–As (2.45 Å) and 5.7 Zn–As (2.45 Å) bonds per nm², for the two new faces together.", "The slab is bare and stoichiometric. A learned potential (PET-OMat) chose its cut and starting positions, from which r²SCAN relaxed it, with its middle held. A reconstruction may have been missed.", "The remaining notes are on the crystal's structure and ground state.", "The gap in r²SCAN is typically 20 to 30% too narrow, by our tests."], "caution": "Some of these results are doubtful; see the notes after them.", "values": {"surface_energy_J_per_m2": 0.95, "ionisation_energy_eV": 4.97, "electron_affinity_eV": 3.69, "ionisation_energy_hse06_eV": 5.15, "electron_affinity_hse06_eV": 3.46, "gap_at_face_eV": 0.95, "filled_surface_states_above_valence_top_eV": 0.33, "tensile_surface_stress_averaged_over_directions_N_per_m": 0.1, "outer_atoms_move_out_from_slab_middle_A": {"Zn": -0.84}}, "structure": {"cell": {"a": 5.637, "c": 11.126}, "sites": [["Zn", "2a", 0, 0, 0], ["Ga", "4d", 0, 0.5, 0.25], ["Si", "2b", 0, 0, 0.5], ["As", "8i", 0.2435, 0.2435, 0.3781]], "relaxed_in": "r²SCAN", "starting_structure": "a calculated one from the Alexandria database", "slab": {"atoms": 64, "thickness_A": 20.1, "surface_cell": {"a": 5.64, "b": 12.47, "gamma": 90.0}}}, "ground_state": {"method": "r²SCAN", "program": "dft", "energy_above_hull_meV_per_atom": 1, "magnetic_order": "none"}, "notes_on_the_results": {"notes": ["Another cut of this face gives 0.94 J/m², as the mean of its two sides.", "Another cut of this face, which the learned potential puts about as low or lower, wasn't calculated to the end or failed a check."]}, "run_times": {"this_property": ["The learned potential PET-OMat, first guess at the structure, which DFT may not use (8 atoms): 8 s on 4 vCPUs (AMD EPYC).", "The learned potential PET-OMat, screening and relaxations of candidate slabs, 3 runs (at most 128 atoms): from 57 s (1 face) to 4.1 min (13 faces) on 16 vCPUs (AMD EPYC), summing to 6.1 min.", "r²SCAN single point, 14 runs: from 21 s (16 atoms, 105 k-points) to 5.1 min (64 atoms, 48 k-points, cell with vacuum) on 16 vCPUs (AMD EPYC), summing to 20 min.", "r²SCAN single point, 10 runs: from 9 s (8 atoms, 63 k-points) to 43 s (48 atoms, 3 k-points, cell with vacuum) on 4 vCPUs (AMD EPYC), summing to 3.9 min.", "r²SCAN relaxation in a fixed cell, 8 runs (cell with vacuum): from 9 s (32 atoms, 9 k-points, 2 steps) to 2.4 min (64 atoms, 12 k-points, 7 steps) on 16 vCPUs (AMD EPYC), summing to 7.2 min.", "r²SCAN single point with band energies, 4 runs (cell with vacuum): from 36 s (32 atoms, 16 k-points, bands at 28 k-points) to 2.6 min (64 atoms, 15 k-points, bands at 17 k-points) on 16 vCPUs (AMD EPYC), summing to 6.0 min.", "r²SCAN single point with band energies, 2 runs (8 atoms, bands at 1 k-point): 8 s (75 k-points) and 9 s (5×5×5 k-mesh) on 4 vCPUs (AMD EPYC).", "HSE06 single point with band energies (8 atoms, 5×5×5 k-mesh, bands at 3 k-points): 36 s on 16 vCPUs (AMD EPYC).", "HSE06 single point, 4 runs (cell with vacuum): from 4.6 min (24 atoms, 9 k-points) to 43 min (48 atoms, 6 k-points) on 16 vCPUs (AMD EPYC), summing to 98 min.", "Together these used 37 vCPU-hours.", "These runs were for 5 cuts of its faces together."]}}